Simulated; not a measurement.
{"formula": "BaSnGeO5", "space_group": "C2/c", "property": "Bader charges", "method": {"name": "r²SCAN, with Bader's analysis of the density", "program": "our DFT code", "known_error": "In our tests on over 100 crystals, our DFT code's and VASP's mean charges of an element differed by 0.01 e in the median, and by about 0.3 e at most, in perchlorates, where our DFT code's match a calculation with all the electrons."}, "notes": ["A Bader charge is not an oxidation state: in a salt it's usually smaller, and in an alloy it also counts how the atoms share the space.", "Our own script averages the atoms' charges, and gives any maximum of the density on a bond between two like atoms of a non-metal or metalloid to those atoms.", "The values leave out spin–orbit coupling.", "The remaining notes are on the crystal's structure and ground state.", "The gap in r²SCAN is typically 20 to 30% too narrow, by our tests."], "values": {"mean_charges_e": {"Ba": 1.63, "Sn": 2.62, "Ge": 2.44, "O": -1.34}, "mean_basin_volumes_Å3": {"Ba": 22.9, "Sn": 10.1, "Ge": 8.1, "O": 14.9}}, "structure": {"cell": {"a": 7.101, "b": 9.57, "c": 7.412, "beta": 113.46}, "sites": [["Ba", "4e", 0, 0.3382, 0.25], ["Sn", "4a", 0, 0, 0], ["Ge", "4e", 0, 0.6918, 0.25], ["O", "4e", 0, 0.0688, 0.25], ["O", "8f", 0.096, 0.2026, 0.6099], ["O", "8f", 0.1896, 0.4205, 0.9142]], "relaxed_in": "r²SCAN", "starting_structure": "a calculated one from the Alexandria database"}, "ground_state": {"method": "r²SCAN", "program": "our DFT code", "energy_above_hull_meV_per_atom": 19, "magnetic_order": "none"}, "run_times": {"this_property": ["Our DFT code, r²SCAN single point with Bader charges (16 atoms, 180 k-points): 13 s on 16 vCPUs (AMD EPYC)."]}}